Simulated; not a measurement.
{"series": "Hf on Y's site in different crystals", "what_changes": "the host, in order of its band gap", "about": "These values are gathered from the members' own records, and the series may have further members that aren't given here. A pair of members is compared in the methods that have both. The methods disagree on it if two put it in opposite orders, each by more than any stated margin, and it's otherwise too close to tell if one is within that margin. Signs are counted likewise. A percentage is null where the mean size is within the margin. Agreement between methods doesn't show that they're right.", "quantities": [{"quantity": "the donor level, at which it stops being positive, in eV below the conduction-band bottom", "methods_and_checks": ["Each member is one guest atom in a supercell at one k-point, corrected for the cell's size, and usually by a larger cell in r²SCAN, which in narrow gaps has four. With VASP its structures were searched for in PBEsol and relaxed in r²SCAN, with rVV10 where that is named. The hybrids HSE06 and DD-RSH-CAM, in our DFT code, start mainly from those and from each other's, and r²SCAN's levels are set against HSE06's band edges, so the three aren't independent. Spin–orbit coupling is left out. Where an element has several sites, members may be on different ones. A value that isn't settled is left out, and the members' own records have further doubts. On 104 measured levels r²SCAN was 14% of the gap off on average, which passed our mark. It missed on 3d metals on a site and in Ge. On 105 measured levels HSE06 was 13% of the gap off on average, which passed our mark. It missed on 3d metals on a site, on interstitials and in Ge. On 98 measured levels DD-RSH-CAM was 16% of the gap off on average, which passed our mark. It missed on 3d metals on a site, on interstitials, in Ge, on single acceptors, on interstitial hydrogen and on 3d metals. The tests of the method as it's run here weren't blind: the calculation, and our rules for which values count, were refined after results on those cases had been seen, though nothing was fitted to them. In earlier blind tests against measurement, all three passed our mark on hydrogen and missed it on single donors, and r²SCAN passed it on 3d metals and missed it on single acceptors. A level in the gap is never negative, so the tally of signs says nothing here."], "members": [{"member": "YAl3N4 (Cm)", "note": "A hydrogen-like model gives it in HSE06. It isn't settled in r²SCAN.", "HSE06": 0.04, "DD-RSH-CAM": 0.08}, {"member": "Y3Al5O12 (Ia-3d)", "note": "It isn't settled in r²SCAN.", "HSE06": 0.81, "DD-RSH-CAM": 1.4}, {"member": "YOF (R-3m)", "note": "It isn't settled in r²SCAN.", "HSE06": 0.78, "DD-RSH-CAM": 1.37}], "agreement": {"margin": 0.05, "DD-RSH-CAM against HSE06": {"on_each_member's_sign": {"agree": 2, "disagree": 0, "too_close_to_tell": 1}, "on_each_pair's_order": {"agree": 2, "disagree": 0, "too_close_to_tell": 1}, "mean_difference": 0.407, "mean_absolute_difference_as_percent_of_the_mean_size": 74.8, "mean_absolute_difference_in_changes_between_members_as_percent_of_their_mean_size": 71.4}}}, {"quantity": "the acceptor level, at which it turns negative, in eV above the valence-band top", "methods_and_checks": ["Each member is one guest atom in a supercell at one k-point, corrected for the cell's size, and usually by a larger cell in r²SCAN, which in narrow gaps has four. With VASP its structures were searched for in PBEsol and relaxed in r²SCAN, with rVV10 where that is named. The hybrids HSE06 and DD-RSH-CAM, in our DFT code, start mainly from those and from each other's, and r²SCAN's levels are set against HSE06's band edges, so the three aren't independent. Spin–orbit coupling is left out. Where an element has several sites, members may be on different ones. A value that isn't settled is left out, and the members' own records have further doubts. On 104 measured levels r²SCAN was 14% of the gap off on average, which passed our mark. It missed on 3d metals on a site and in Ge. On 105 measured levels HSE06 was 13% of the gap off on average, which passed our mark. It missed on 3d metals on a site, on interstitials and in Ge. On 98 measured levels DD-RSH-CAM was 16% of the gap off on average, which passed our mark. It missed on 3d metals on a site, on interstitials, in Ge, on single acceptors, on interstitial hydrogen and on 3d metals. The tests of the method as it's run here weren't blind: the calculation, and our rules for which values count, were refined after results on those cases had been seen, though nothing was fitted to them. In earlier blind tests against measurement, all three passed our mark on hydrogen and missed it on single donors, and r²SCAN passed it on 3d metals and missed it on single acceptors. A level in the gap is never negative, so the tally of signs says nothing here."], "members": [{"member": "YAl3N4 (Cm)", "note": "None is counted, though there may be one, in each method."}, {"member": "Y3Al5O12 (Ia-3d)", "note": "None is counted, though there may be one, in r²SCAN and HSE06.", "DD-RSH-CAM": 7.64}, {"member": "YOF (R-3m)", "note": "It isn't settled in r²SCAN.", "HSE06": 6.08, "DD-RSH-CAM": 7.37}]}, {"quantity": "formation energy from the elements at 0 K, with the Fermi level in mid-gap, in eV", "methods_and_checks": ["The guest comes from its element at 0 K, and any atom that it replaces returns to its own, so no compound limits their chemical potentials. The Fermi level is in the middle of HSE06's gap, and each method has its own lowest charge there. The elements have r²SCAN's structures and magnetic orders in each method, but for weak moments and moves worth under 0.05 eV, and any change that r²SCAN found in a larger supercell is added in each. Unless it's noted otherwise, the r²SCAN and rev-vdW-DF2 values are VASP's, shifted by our DFT code's difference from it on single points in r²SCAN. The HSE06 value comes from the same code and supercells as its levels, with no dispersion forces. The rev-vdW-DF2 value comes from single points in VASP on r²SCAN's structures and spins, at each charge within 0.5 eV of the lowest in r²SCAN. HSE06's and rev-vdW-DF2's formation energies haven't been checked against measurements."], "members": [{"member": "YAl3N4 (Cm)", "note": "HSE06's value rests on elemental Hf and Y, and a hybrid is poorly suited to a metal with partly filled d bands.", "r²SCAN": -1.68, "HSE06": -1.52, "rev-vdW-DF2": -1.4}, {"member": "Y2O3 (Ia-3)", "note": "HSE06's value rests on elemental Hf and Y, and a hybrid is poorly suited to a metal with partly filled d bands.", "r²SCAN": -0.56, "HSE06": -0.52, "rev-vdW-DF2": -0.32}, {"member": "Y3Al5O12 (Ia-3d)", "note": "HSE06's value rests on elemental Hf and Y, and a hybrid is poorly suited to a metal with partly filled d bands.", "r²SCAN": 0.28, "HSE06": 0.35, "rev-vdW-DF2": 0.32}, {"member": "YOF (R-3m)", "note": "HSE06's value rests on elemental Hf and Y, and a hybrid is poorly suited to a metal with partly filled d bands.", "r²SCAN": 0.54, "HSE06": 0.54, "rev-vdW-DF2": 0.73}], "agreement": {"margin": 0.1, "all methods": {"on_each_member's_sign": {"agree": 4, "disagree": 0}, "on_each_pair's_order": {"agree": 6, "disagree": 0}}, "HSE06 against r²SCAN": {"on_each_member's_sign": {"agree": 4, "disagree": 0}, "on_each_pair's_order": {"agree": 6, "disagree": 0}, "mean_difference": 0.0675, "mean_absolute_difference_as_percent_of_the_mean_size": 8.8, "mean_absolute_difference_in_changes_between_members_as_percent_of_their_mean_size": 6.8}, "rev-vdW-DF2 against r²SCAN": {"on_each_member's_sign": {"agree": 4, "disagree": 0}, "on_each_pair's_order": {"agree": 6, "disagree": 0}, "mean_difference": 0.188, "mean_absolute_difference_as_percent_of_the_mean_size": 24.5, "mean_absolute_difference_in_changes_between_members_as_percent_of_their_mean_size": 10.3}}}]}